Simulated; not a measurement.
{"formula": "Ti5In6", "space_group": "Immm", "property": "magnetic moments under pressure", "method": {"name": "r²SCAN, from cells of slightly less and more volume with the shape and atoms relaxed, at 0 K", "program": "dft", "known_error": "In our tests of r²SCAN on three strongly magnetic metals, the net moment's fall with pressure was within 12% of the measured one in two of them, but three times too small in YFe₂, and in 29 crystals whose d ln m/d ln V was 1 or more, another meta-GGA found no magnetic order in half, and typically differed by a factor of two in the rest."}, "notes": ["The remaining notes are on the crystal's structure and ground state.", "r²SCAN can give a metal moments that are too large, or that the real one lacks, and can choose the wrong order."], "structure": {"cell": {"a": 4.594, "b": 7.244, "c": 13.276}, "sites": [["Ti", "2a", 0, 0, 0], ["Ti", "4i", 0, 0, 0.2937], ["Ti", "4j", 0.5, 0, 0.1508], ["In", "4h", 0, 0.2027, 0.5], ["In", "8l", 0, 0.2833, 0.1505]], "relaxed_in": "r²SCAN", "starting_structure": "a calculated one from the Alexandria database"}, "values": {"log_moment_slope_with_log_volume": 3.93, "hydrostatic_bulk_modulus_GPa": 84.9}, "ground_state": {"method": "r²SCAN", "program": "dft", "energy_above_hull_meV_per_atom": 78, "magnetic_order": "antiferromagnetic"}, "notes_on_the_results": {"notes": ["With 2% less and more volume (steps of 0.02 in ln V), and the shape and atoms relaxed, in the same magnetic order, the pressure changes by +1.77 and −1.62 GPa, which is a bulk modulus of 84.9 GPa. Each 1% of volume changes a by 0.32%, b by 0.37% and c by 0.31%.", "The integral of the spin density's size, which is 0.50 μB per atom, changes by −8.55% when squeezed and by +7.19% when stretched, so d ln m/d ln V is 3.93."]}, "run_times": {"this_property": ["r²SCAN relaxation in a fixed cell, 8 runs (22 atoms, 210 k-points, spin-polarised): from 78 s (2 steps) to 2.3 min (3 steps) on 16 vCPUs (Intel Xeon), summing to 13 min."]}}